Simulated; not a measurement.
{"formula": "GeClF", "space_group": "P1", "property": "electric field gradients and quadrupole couplings", "method": {"name": "r²SCAN+rVV10", "program": "dft", "known_error": "In our tests on 74 crystals, 83 quadrupole couplings of various elements lay typically 10% from the measured ones, and within 25% four times in five, though small ones can be far off."}, "notes": ["The gradients are for atoms at rest. Vzz is the tensor's principal value of largest size. A coupling is the size of eQVzz/h, for the isotope's tabulated quadrupole moment Q (Stone, IAEA, INDC(NDS)-0833, 2021). A site's number counts its element's sites in the structure's order.", "The remaining notes are on the crystal's structure and ground state.", "The gap of a halide in r²SCAN+rVV10 is typically 25 to 35% too narrow, by our tests."], "caution": "The crystal's structure or ground state is in some doubt; see the notes after the results.", "structure": {"cell": {"a": 4.489, "b": 5.408, "c": 5.869, "alpha": 80.05, "beta": 87.55, "gamma": 66.63}, "sites": [["Ge", "1a", 0, 0, 0], ["Ge", "1a", 0.4469, 0.253, 0.5125], ["Cl", "1a", 0.2869, 0.5602, -0.0482], ["Cl", "1a", 0.6979, 0.8428, 0.3338], ["F", "1a", 0.1023, 0.1573, 0.5894], ["F", "1a", 0.6467, 0.0129, 0.8075]], "relaxed_in": "r²SCAN+rVV10", "starting_structure": "a calculated one from the Alexandria database"}, "values": {"sites": {"Ge1": {"Vzz_1e21_V_per_m2": -15.5, "asymmetry": 0.33, "isotope": "73Ge", "quadrupole_coupling_size_MHz": 73.2, "highest_NQR_line_MHz": 12.1}, "Ge2": {"Vzz_1e21_V_per_m2": -16.0, "asymmetry": 0.31, "isotope": "73Ge", "quadrupole_coupling_size_MHz": 75.7, "highest_NQR_line_MHz": 12.5}, "Cl1": {"Vzz_1e21_V_per_m2": 15.1, "asymmetry": 0.22, "Vzz_axis": "towards a neighbouring Ge", "isotope": "35Cl", "quadrupole_coupling_size_MHz": 29.7, "highest_NQR_line_MHz": 15.0}, "Cl2": {"Vzz_1e21_V_per_m2": -9.18, "asymmetry": 0.65, "Vzz_axis": "at 88° to its shortest bond (to Ge)", "isotope": "35Cl", "quadrupole_coupling_size_MHz": 18.1, "highest_NQR_line_MHz": 9.67}, "F1": {"Vzz_1e21_V_per_m2": 10.2, "asymmetry": 0.39}, "F2": {"Vzz_1e21_V_per_m2": 12.3, "asymmetry": 0.43}}}, "ground_state": {"method": "r²SCAN+rVV10", "program": "dft", "energy_above_hull_meV_per_atom": 33, "magnetic_order": "none"}, "notes_on_the_results": {"notes": ["By Löwdin's projections, Cl1's p orbital along the axis of Vzz holds 1.59 electrons, and the two across it 1.90 each on average; Cl2's p orbital along the axis of Vzz holds 1.91 electrons, and the two across it 1.71 each on average. These counts move charge from anions to cations, so they compare only between sites with like neighbours, and to about 0.03 electron. In our tests such counts followed large changes of a gradient, but not always those of about 10%.", "The remaining notes are on the crystal's structure and ground state.", "The crystal's relaxation moved far from the starting structure."]}, "run_times": {"this_property": ["r²SCAN+rVV10 single point with electric field gradients (6 atoms, 336 k-points): 8 s on 16 vCPUs (Intel Xeon).", "r²SCAN+rVV10 single point (6 atoms, 336 k-points): 24 s on 16 vCPUs (Intel Xeon).", "Together these used 8.5 vCPU-minutes."]}}